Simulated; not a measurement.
{"material": "amorphous Hf₀.₈Nb₀.₂O₂.₁ on 4H-SiC", "family": "amorphous insulators on GaN and silicon carbide", "design": {"channel": "4H-SiC", "host": "Hf", "guest": "Nb", "share": 0.2, "nitrogen": 0}, "what": "one cell of amorphous Hf₀.₈Nb₀.₂O₂.₁", "formula": "Hf24Nb6O63", "method": "Quenched from the melt with the learned potential PET-MAD, which also gave the vibrations, and relaxed with its cell in r²SCAN (our DFT code). The gap with vibrations is from one snapshot, so its difference from the gap at rest is noisy. A gap is at Γ. It passes over one filled level for every 20 anions, and up to as many empty ones that are spread over fewer than ten atoms. The optical permittivity is from r²SCAN in VASP.", "check_against_measurements": {"summary": "Barriers for holes were compared with 18 photoemission values from three groups, mostly of simple oxides on GaN. A change of insulator within one group's values was 0.63 eV off, against 1.03 eV for predicting no change, but among the metal oxides alone it was hardly better than predicting no change. Barriers for electrons failed the same check (1.6 eV off, no better than no change), and oxynitrides, the interface's own dipole and the other properties are unchecked.", "properties": {"barrier for holes": {"bar": "missed, with an error in a change of 0.63 eV, where 0.5 was allowed and predicting no change gives 1.03", "least_change_taken_as_resolved": "0.65 eV"}}, "failed": {"barrier for electrons": "an error in a change of 1.63 eV, against a bar of 0.50 and 1.60 for predicting no change"}}, "known_limit": "Against 12 measured cases on GaN and SiC, ten of this method's conduction edges were within about 0.8 eV, as often high as low. MgO's was about 3 eV too low, and that of an oxide of Al and Ti 1.5 eV too high. So a change in the barrier for electrons between insulators was no better than predicting none.", "caveats": ["By our own rule, a cell is partly crystallised if its cations' strongest Bragg peak is over half a perfect crystal's. Glassy ones have 0.15 to 0.4 of it, and some lie between.", "The hybrid's gaps of these glasses can miss those of real films by about 2 eV either way. Silica's is 9.9 eV against a measured 8.9 (Afanas'ev and Stesmans, 2000), and MgO's barriers on GaN are 2.3 eV for holes and 0.1 for electrons, against a measured 1.2 and 2.8 (Supardan and colleagues, 2019)."], "quench_ps": 13.8, "partly_crystallised": false, "density_g_cm3": 7.397, "optical_permittivity_zz": 4.011, "gap_ev": {"r2scan": 4.316, "hse06": 5.43, "dielectric_dependent_pbe0": 6.197, "dielectric_dependent_pbe0_with_vibrations": 5.921}, "cations": {"Hf": {"anions_around": 6.083, "median_bond_angstrom": 2.089}, "Nb": {"anions_around": 5.333, "median_bond_angstrom": 1.93}}, "largest_force_left_ev_angstrom": 0.025, "structure_from_learned_potential": {"lattice_angstrom": [[10.927, 0.0, 0.0], [0.0, 10.927, 0.0], [0.0, 0.0, 10.927]], "sites_fractional": [["Hf", 0.4426, 0.0408, 0.312], ["O", 0.889, 0.5081, 0.8143], ["Nb", 0.3909, 0.7129, 0.2227], ["Hf", 0.6029, 0.0362, 0.6274], ["O", 0.96, 0.3225, 0.6787], ["Hf", 0.9655, 0.8294, 0.8377], ["Nb", 0.7328, 0.5618, 0.8372], ["Nb", 0.7655, 0.3566, 0.0888], ["O", 0.9497, 0.2426, 0.4808], ["Hf", 0.0219, 0.3825, 0.846], ["O", 0.9127, 0.7647, 0.6723], ["O", 0.5976, 0.9615, 0.2635], ["Hf", 0.3569, 0.231, 0.0934], ["O", 0.7136, 0.2211, 0.9949], ["O", 0.5232, 0.1346, 0.4756], ["O", 0.7528, 0.9555, 0.7381], ["O", 0.1232, 0.4851, 0.9925], ["Hf", 0.7456, 0.8025, 0.6052], ["O", 0.0418, 0.1917, 0.8301], ["O", 0.0963, 0.4353, 0.3299], ["Hf", 0.9831, 0.8172, 0.1672], ["O", 0.6637, 0.6424, 0.6765], ["Hf", 0.7359, 0.0537, 0.8949], ["O", 0.396, 0.1286, 0.9204], ["O", 0.1182, 0.7222, 0.7928], ["O", 0.8092, 0.7382, 0.9007], ["O", 0.9066, 0.9924, 0.9407], ["O", 0.4071, 0.3045, 0.699], ["Hf", 0.0449, 0.4128, 0.5389], ["Nb", 0.8948, 0.1808, 0.3347], ["O", 0.633, 0.9391, 0.9798], ["Hf", 0.067, 0.0865, 0.9835], ["O", 0.6295, 0.4362, 0.4792], ["Hf", 0.0797, 0.354, 0.1547], ["O", 0.0774, 0.9776, 0.1333], ["O", 0.9632, 0.5646, 0.4934], ["Nb", 0.0205, 0.8707, 0.5447], ["Hf", 0.3435, 0.1948, 0.564], ["O", 0.4144, 0.6368, 0.6082], ["Hf", 0.2237, 0.6218, 0.6662], ["O", 0.2937, 0.0657, 0.4253], ["O", 0.4269, 0.0528, 0.6727], ["O", 0.9878, 0.6457, 0.2219], ["O", 0.665, 0.7352, 0.439], ["O", 0.8863, 0.815, 0.4544], ["O", 0.043, 0.7636, 0.0024], ["O", 0.5624, 0.8545, 0.652], ["O", 0.1292, 0.475, 0.7177], ["O", 0.1721, 0.2686, 0.5475], ["O", 0.3978, 0.3318, 0.4344], ["Hf", 0.5169, 0.2909, 0.8347], ["Hf", 0.0779, 0.6411, 0.3744], ["O", 0.5838, 0.6687, 0.9046], ["O", 0.0077, 0.9679, 0.6945], ["Nb", 0.3204, 0.0187, 0.8136], ["O", 0.8891, 0.3226, 0.2243], ["O", 0.7301, 0.1975, 0.3657], ["O", 0.879, 0.0118, 0.2884], ["O", 0.5515, 0.7162, 0.1596], ["O", 0.3268, 0.6219, 0.8245], ["O", 0.6361, 0.428, 0.8024], ["O", 0.6527, 0.3767, 0.2114], ["Hf", 0.1901, 0.6509, 0.9543], ["O", 0.7447, 0.5093, 0.0134], ["O", 0.219, 0.099, 0.6887], ["O", 0.6334, 0.1552, 0.7707], ["O", 0.3845, 0.8628, 0.8246], ["O", 0.3747, 0.856, 0.3043], ["O", 0.3043, 0.063, 0.1863], ["O", 0.4527, 0.3451, 0.9922], ["O", 0.3092, 0.7235, 0.0714], ["O", 0.9439, 0.3312, 0.013], ["Hf", 0.6714, 0.7741, 0.034], ["Hf", 0.1562, 0.0234, 0.3009], ["O", 0.2416, 0.6245, 0.2797], ["O", 0.1686, 0.9733, 0.8929], ["O", 0.0893, 0.8403, 0.3276], ["Hf", 0.7393, 0.8894, 0.3337], ["O", 0.1709, 0.2284, 0.04], ["Hf", 0.5799, 0.3, 0.3684], ["Hf", 0.2916, 0.4555, 0.3519], ["O", 0.0552, 0.0296, 0.478], ["Hf", 0.0485, 0.154, 0.6399], ["O", 0.207, 0.5252, 0.5043], ["O", 0.0717, 0.1859, 0.26], ["O", 0.7985, 0.8108, 0.1673], ["O", 0.2731, 0.3669, 0.191], ["Hf", 0.4826, 0.722, 0.7625], ["O", 0.72, 0.9671, 0.5029], ["O", 0.147, 0.7544, 0.5451], ["O", 0.4823, 0.2046, 0.2311], ["Hf", 0.5595, 0.5959, 0.4932], ["O", 0.4502, 0.5738, 0.3446]]}, "structure_after_r2scan": {"lattice_angstrom": [[11.244, -0.219, 0.038], [-0.219, 10.753, 0.107], [0.038, 0.107, 10.866]], "sites_fractional": [["Hf", 0.4349, 0.042, 0.3107], ["O", 0.8864, 0.4994, 0.81], ["Nb", 0.3927, 0.7142, 0.2179], ["Hf", 0.5974, 0.0375, 0.6283], ["O", 0.9621, 0.3148, 0.6794], ["Hf", 0.9699, 0.8278, 0.8362], ["Nb", 0.7379, 0.5602, 0.8263], ["Nb", 0.7748, 0.3567, 0.0842], ["O", 0.9623, 0.237, 0.4821], ["Hf", 0.0223, 0.3814, 0.8439], ["O", 0.9076, 0.7638, 0.671], ["O", 0.5911, 0.9732, 0.2632], ["Hf", 0.3515, 0.2359, 0.0939], ["O", 0.7241, 0.2162, 0.9946], ["O", 0.5182, 0.1344, 0.4725], ["O", 0.7553, 0.9649, 0.729], ["O", 0.1218, 0.4885, 0.9936], ["Hf", 0.7437, 0.8107, 0.606], ["O", 0.0621, 0.195, 0.8281], ["O", 0.1025, 0.4304, 0.3352], ["Hf", 0.9768, 0.8079, 0.1688], ["O", 0.6671, 0.6393, 0.6712], ["Hf", 0.7403, 0.0509, 0.8926], ["O", 0.3907, 0.1272, 0.9223], ["O", 0.1191, 0.7255, 0.7915], ["O", 0.8125, 0.7341, 0.8958], ["O", 0.9092, 0.9933, 0.9324], ["O", 0.4128, 0.3035, 0.698], ["Hf", 0.0504, 0.4109, 0.5386], ["Nb", 0.8885, 0.1928, 0.3385], ["O", 0.6455, 0.9244, 0.9785], ["Hf", 0.0667, 0.0871, 0.984], ["O", 0.6233, 0.4421, 0.4738], ["Hf", 0.0835, 0.3568, 0.1548], ["O", 0.0669, 0.9762, 0.138], ["O", 0.9743, 0.5646, 0.4919], ["Nb", 0.0151, 0.863, 0.5407], ["Hf", 0.3446, 0.1929, 0.5634], ["O", 0.4145, 0.6389, 0.6143], ["Hf", 0.2248, 0.6276, 0.665], ["O", 0.29, 0.0676, 0.4236], ["O", 0.4246, 0.0478, 0.672], ["O", 0.996, 0.6353, 0.2202], ["O", 0.6568, 0.7414, 0.4384], ["O", 0.8737, 0.8296, 0.4557], ["O", 0.0401, 0.7623, 0.0036], ["O", 0.5644, 0.8529, 0.6639], ["O", 0.1276, 0.478, 0.7157], ["O", 0.1796, 0.2724, 0.5516], ["O", 0.4011, 0.3332, 0.4342], ["Hf", 0.5143, 0.2851, 0.8364], ["Hf", 0.0908, 0.639, 0.3711], ["O", 0.588, 0.6596, 0.9011], ["O", 0.0116, 0.9632, 0.6929], ["Nb", 0.317, 0.0147, 0.8152], ["O", 0.8927, 0.3348, 0.2249], ["O", 0.7349, 0.2166, 0.3913], ["O", 0.8618, 0.0279, 0.2871], ["O", 0.5504, 0.7148, 0.1569], ["O", 0.3189, 0.6219, 0.8281], ["O", 0.6405, 0.4212, 0.8058], ["O", 0.663, 0.3652, 0.2058], ["Hf", 0.1881, 0.6589, 0.9561], ["O", 0.7509, 0.5142, 0.0126], ["O", 0.2224, 0.092, 0.6872], ["O", 0.6254, 0.1476, 0.7791], ["O", 0.3803, 0.8591, 0.828], ["O", 0.3763, 0.853, 0.3059], ["O", 0.2973, 0.0622, 0.1865], ["O", 0.4516, 0.349, 0.9898], ["O", 0.3111, 0.7321, 0.0679], ["O", 0.949, 0.3201, 0.0126], ["Hf", 0.6791, 0.7564, 0.0339], ["Hf", 0.1493, 0.0293, 0.3017], ["O", 0.2453, 0.6203, 0.2711], ["O", 0.1664, 0.972, 0.898], ["O", 0.0784, 0.8375, 0.3319], ["Hf", 0.7265, 0.8969, 0.3298], ["O", 0.171, 0.2308, 0.0424], ["Hf", 0.5814, 0.3005, 0.3673], ["Hf", 0.2934, 0.4523, 0.3557], ["O", 0.0597, 0.0262, 0.4784], ["Hf", 0.0569, 0.1499, 0.6406], ["O", 0.2118, 0.5307, 0.5031], ["O", 0.066, 0.1877, 0.2604], ["O", 0.7975, 0.8046, 0.1728], ["O", 0.2728, 0.3702, 0.1917], ["Hf", 0.4781, 0.7187, 0.7723], ["O", 0.7052, 0.9714, 0.4988], ["O", 0.1448, 0.7551, 0.5422], ["O", 0.4751, 0.2112, 0.2304], ["Hf", 0.5538, 0.5992, 0.4957], ["O", 0.4454, 0.5786, 0.3472]]}, "run_times": ["r²SCAN and HSE06 on the channel's crystal in our DFT code (8 atoms): 8 s on 16 vCPUs (Intel Xeon).", "melt, quench and vibrations of the glass with PET-MAD, 6 runs (93 atoms): 2,270 to 2,633 s each on 4 vCPUs (AMD EPYC).", "r²SCAN relaxation of the glass in our DFT code, 6 runs (93 atoms): 191 to 855 s each on 16 vCPUs (AMD EPYC, Intel Xeon).", "levels of the glass in our DFT code, once with HSE06 and twice with dielectric-dependent PBE0, 6 runs (93 atoms): 351 to 581 s each on 16 vCPUs (AMD EPYC).", "melt and quench of the insulator on the channel with PET-MAD, 10 runs (273 atoms): 1,448 to 2,198 s each on 16 vCPUs (AMD EPYC).", "r²SCAN relaxation of the stack in our DFT code, 10 runs (369 atoms): 221 to 509 s each on 16 vCPUs (AMD EPYC, Intel Xeon)."]}